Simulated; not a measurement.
{"material": "amorphous SiO₂/largely crystalline HfO₂ with an oxide layer of 75% Ba and 25% Rb", "family": "dipole layers between amorphous silica and largely crystalline hafnia", "design": {"dopant": "Ba", "codopant": "Rb", "share": 25}, "added_cations_1e14_per_cm2": {"Ba": 5.44, "Rb": 1.81}, "method": "Learned potentials made this structure. NEP89 quenched the two films, and PET-MAD relaxed them, and then, with every mass set to 25 u, melted the middle of the stack at 5000 K, held it at 3200 K for 4.5 ps, cooled it to 1400 K in 9 ps and then to 100 K, and relaxed it. r²SCAN at 500 eV (PAW, Γ point, dipole correction) then relaxed it for up to 12 steps, towards 0.12 eV/Å. Atoms tagged 0 stayed where the potentials put them, and those tagged 2 moved as one body. The undoped stacks' and crystalline oxides' values were calculated beforehand in the DFT code, with the same PAW files. A threshold shift is the vacuum step of a blank, which is the same stack with a layer of HfO₂, less this stack's.", "check_against_measurements": "This method missed its check: for six elements, differences between mean shifts were 0.32 V off, where 0.25 was allowed and predicting no change gives 0.44. That supports a large change's direction, and not its size. The other quantities are unchecked. No measured shift was compared for Ba. No measured shift was compared for Rb.", "limits": "There is no silicon channel, gate metal or fixed charge, and the layer was put at the interface by hand. The potentials have no explicit long-range electrostatics. PET-MAD's energies favour large dipoles more than r²SCAN's do, so it probably exaggerates differences between layers. The slab's free faces can set its gap. The melt's height is fixed by an assumed volume for each oxide, which the added thickness mostly repeats.", "note": "This is one small glass. Its step scatters from glass to glass by 0.6 to 1.2 V, depending on the layer, so only the mean of many is a prediction. A state's shares are as the DFT code divides it among the atoms, and another division would give other shares.", "zero_of_the_shifts": "The blank only adds HfO₂ to HfO₂, which should shift nothing, yet its vacuum step lies 0.26 ± 0.05 V from that of the stack with no layer, for an unknown cause. So the zero of these shifts is unsure by about that much, and those from the blank were mostly more negative than the measured ones.", "threshold_shift_of_all_cells_V": {"mean": -1.419, "standard_error": 0.091, "cells": 123, "mean_from_the_stack_with_no_layer": -1.155}, "r2SCAN": {"vacuum_step_hafnia_less_silica_eV": -1.192, "slab_gap_eV": 4.264, "highest_filled_state_shares": {"O": 0.94, "Si": 0.0, "Hf": 0.05, "Ba": 0.01, "Rb": 0.0}, "lowest_empty_state_shares": {"O": 0.49, "Si": 0.03, "Hf": 0.41, "Ba": 0.05, "Rb": 0.02}, "threshold_shift_V": 0.216, "largest_force_left_eV_per_angstrom": 0.1, "dopants": {"Ba": {"effective_coordination_number": 5.48, "oxygen_bond_angstrom": 2.666, "share_of_its_oxygens_on_Si": 0.36, "share_of_its_oxygens_on_Hf": 0.72}, "Rb": {"effective_coordination_number": 6.21, "oxygen_bond_angstrom": 3.071, "share_of_its_oxygens_on_Si": 0.69, "share_of_its_oxygens_on_Hf": 0.44}}, "Si_O_Si_bridges": 43, "oxygens_on_one_Si": 10, "O_O_bonds": 0}, "structure_from_the_learned_potentials": {"cell_angstrom": [10.5, 10.5, 30.0], "elements": "O O O O O O Si O Si Si Si O O O O O Si Si Si O O O O O O Si Si Si O O O Si O O O O Si O O O O Si O O O O Si Si O O Si Si O O Si O O O O O Si Si Si Si O O O Si O O O Si O O Hf O O Hf O Hf O O O Hf O Hf O O O O Hf O Hf Hf Hf Hf O O O O O O Hf O O O Hf O Hf O O O O Hf O O Hf Hf O O O Hf O O Hf O Hf O O O Hf Hf O O O Hf Hf O O O O Hf O O O O Ba Ba O Rb O O Ba Ba O O Ba Rb Ba", "tags": "101110011011010001010010011000100001011110010000100011110011111001010101211122122221221112212111211211222111121122221212211221122111221221112221111111111111111", "positions_angstrom": [[7.94, 2.781, 9.79], [5.072, 6.774, 6.621], [4.988, 6.772, 10.102], [8.002, 4.173, 11.928], [2.985, 5.841, 11.153], [7.881, 7.636, 6.283], [1.552, 8.604, 6.626], [6.881, 8.006, 11.157], [4.092, 5.419, 9.966], [4.148, 9.952, 6.458], [8.472, 0.202, 11.897], [1.283, 7.969, 12.079], [2.979, 3.093, 6.528], [6.955, 9.45, 15.533], [3.766, 5.393, 8.35], [9.77, 1.144, 8.715], [4.413, 2.364, 6.759], [6.202, 8.8, 12.413], [8.202, 1.289, 9.119], [4.751, 4.105, 10.503], [1.189, 4.68, 8.11], [5.832, 3.13, 6.451], [3.816, 0.565, 10.443], [2.469, 7.542, 7.49], [9.342, 5.638, 5.562], [1.503, 6.42, 11.495], [3.648, 0.258, 12.01], [9.357, 4.074, 6.009], [6.7, 7.83, 8.475], [0.802, 9.751, 7.489], [0.796, 5.426, 12.493], [0.252, 5.694, 8.971], [4.373, 0.968, 5.911], [9.897, 6.681, 7.97], [2.63, 5.498, 6.027], [7.384, 5.639, 9.896], [3.447, 0.871, 8.912], [8.749, 1.688, 12.466], [0.744, 9.799, 10.041], [6.709, 2.819, 13.924], [4.714, 8.151, 15.816], [7.42, 2.819, 6.731], [1.883, 1.278, 8.729], [7.158, 6.937, 16.197], [0.444, 3.66, 5.921], [4.423, 2.023, 8.348], [1.805, 4.212, 6.653], [0.62, 0.262, 8.729], [9.85, 9.838, 12.168], [3.784, 10.035, 8.051], [9.432, 7.019, 6.43], [6.34, 7.835, 6.897], [4.702, 9.477, 12.351], [9.77, 4.724, 9.881], [6.54, 7.028, 9.873], [9.354, 5.608, 16.914], [8.34, 2.939, 5.323], [7.462, 1.465, 7.664], [0.937, 6.686, 9.993], [7.254, 10.009, 12.709], [6.216, 8.023, 15.322], [8.255, 4.298, 10.298], [8.58, 7.011, 17.095], [3.541, 6.37, 7.076], [8.438, 3.956, 7.407], [7.967, 0.218, 10.315], [2.795, 9.296, 5.753], [8.114, 3.062, 13.182], [5.598, 9.187, 6.333], [2.049, 10.375, 12.274], [0.24, 7.899, 5.887], [0.86, 9.47, 11.612], [7.803, 3.067, 22.659], [6.22, 3.293, 19.39], [2.271, 6.584, 20.497], [8.949, 1.2, 16.341], [7.802, 10.068, 22.659], [3.964, 1.313, 23.156], [2.857, 1.853, 16.176], [1.299, 6.562, 24.251], [7.847, 1.315, 24.616], [10.331, 6.564, 22.857], [10.33, 3.064, 22.859], [7.938, 2.97, 20.458], [2.594, 4.813, 24.627], [1.299, 3.062, 24.252], [9.053, 8.336, 21.017], [1.336, 1.304, 20.264], [8.884, 10.019, 18.894], [7.846, 4.814, 24.614], [6.554, 3.062, 24.246], [6.571, 8.574, 20.418], [9.216, 4.813, 23.143], [7.582, 6.799, 20.577], [10.316, 8.438, 19.302], [7.8, 10.124, 20.622], [0.153, 1.312, 24.672], [9.309, 8.425, 16.783], [2.776, 4.478, 14.879], [5.407, 1.312, 24.677], [3.522, 2.93, 18.947], [4.86, 4.359, 17.131], [1.3, 10.062, 24.252], [0.152, 4.814, 24.673], [2.553, 6.566, 22.67], [8.643, 4.899, 20.894], [10.391, 4.798, 18.68], [3.322, 6.206, 18.815], [4.727, 4.731, 19.141], [10.329, 10.062, 22.86], [1.132, 8.336, 20.837], [0.669, 6.674, 18.937], [5.077, 10.062, 22.864], [6.553, 6.561, 24.245], [2.594, 1.316, 24.628], [5.406, 8.311, 24.677], [5.031, 1.433, 19.29], [9.217, 1.313, 23.144], [9.01, 1.347, 21.063], [2.552, 3.067, 22.668], [7.804, 6.566, 22.659], [2.426, 10.008, 20.421], [6.096, 6.041, 19.597], [2.594, 8.315, 24.625], [3.966, 8.312, 23.154], [3.823, 10.382, 18.972], [3.016, 3.713, 16.626], [5.406, 4.812, 24.677], [7.846, 8.314, 24.613], [1.125, 4.559, 20.325], [2.335, 2.944, 20.633], [8.001, 10.267, 17.052], [0.152, 8.311, 24.674], [5.077, 3.062, 22.864], [6.294, 0.691, 17.734], [6.554, 10.061, 24.246], [9.217, 8.312, 23.143], [3.604, 8.212, 20.906], [6.527, 1.134, 20.561], [3.817, 1.372, 21.064], [5.078, 6.562, 22.862], [3.964, 4.812, 23.155], [2.552, 10.068, 22.669], [3.702, 4.778, 21.01], [8.463, 7.101, 18.744], [1.185, 3.966, 17.495], [4.694, 4.043, 12.916], [0.655, 1.287, 17.696], [9.102, 3.231, 18.814], [1.975, 7.112, 15.893], [1.303, 9.562, 18.668], [3.917, 1.48, 12.984], [4.931, 8.188, 18.488], [7.598, 3.504, 16.466], [9.179, 3.652, 14.221], [6.275, 7.736, 13.679], [4.761, 0.509, 15.237], [9.008, 6.561, 13.322], [1.04, 3.149, 13.542]]}, "structure_after_r2SCAN": {"cell_angstrom": [10.5, 10.5, 30.0], "elements": "O O O O O O Si O Si Si Si O O O O O Si Si Si O O O O O O Si Si Si O O O Si O O O O Si O O O O Si O O O O Si Si O O Si Si O O Si O O O O O Si Si Si Si O O O Si O O O Si O O Hf O O Hf O Hf O O O Hf O Hf O O O O Hf O Hf Hf Hf Hf O O O O O O Hf O O O Hf O Hf O O O O Hf O O Hf Hf O O O Hf O O Hf O Hf O O O Hf Hf O O O Hf Hf O O O O Hf O O O O Ba Ba O Rb O O Ba Ba O O Ba Rb Ba", "tags": "101110011011010001010010011000100001011110010000100011110011111001010101211122122221221112212111211211222111121122221212211221122111221221112221111111111111111", "positions_angstrom": [[7.94, 2.783, 9.776], [5.072, 6.774, 6.621], [5.016, 6.762, 10.115], [7.998, 4.169, 11.909], [3.014, 5.805, 11.119], [7.881, 7.636, 6.283], [1.552, 8.604, 6.626], [6.929, 8.05, 11.106], [4.126, 5.405, 9.953], [4.148, 9.952, 6.458], [8.56, 0.216, 11.867], [1.374, 7.98, 12.037], [2.979, 3.093, 6.528], [7.274, 9.577, 15.407], [3.766, 5.393, 8.35], [9.77, 1.144, 8.715], [4.413, 2.364, 6.759], [6.29, 8.848, 12.372], [8.202, 1.289, 9.119], [4.809, 4.086, 10.446], [1.189, 4.68, 8.11], [5.832, 3.13, 6.451], [3.834, 0.545, 10.428], [2.469, 7.542, 7.49], [9.342, 5.638, 5.562], [1.554, 6.424, 11.468], [3.713, 0.27, 12.004], [9.357, 4.074, 6.009], [6.7, 7.83, 8.475], [0.802, 9.751, 7.489], [0.839, 5.444, 12.465], [0.252, 5.694, 8.971], [4.373, 0.968, 5.911], [9.897, 6.681, 7.97], [2.63, 5.498, 6.027], [7.4, 5.646, 9.883], [3.447, 0.871, 8.912], [8.89, 1.709, 12.384], [0.792, 9.812, 10.039], [6.906, 2.759, 13.94], [5.031, 8.299, 15.757], [7.42, 2.819, 6.731], [1.883, 1.278, 8.729], [7.522, 7.092, 16.088], [0.444, 3.66, 5.921], [4.423, 2.023, 8.348], [1.805, 4.212, 6.653], [0.62, 0.262, 8.729], [9.913, 9.825, 12.155], [3.784, 10.035, 8.051], [9.432, 7.019, 6.43], [6.34, 7.835, 6.897], [4.778, 9.494, 12.338], [9.777, 4.716, 9.869], [6.56, 7.034, 9.872], [9.756, 5.791, 16.755], [8.34, 2.939, 5.323], [7.462, 1.465, 7.664], [0.958, 6.683, 9.976], [7.305, 10.088, 12.668], [6.519, 8.153, 15.242], [8.261, 4.3, 10.285], [8.994, 7.205, 16.9], [3.541, 6.37, 7.076], [8.438, 3.956, 7.407], [8.01, 0.206, 10.302], [2.795, 9.296, 5.753], [8.273, 3.06, 13.139], [5.598, 9.187, 6.333], [2.116, 10.387, 12.282], [0.24, 7.899, 5.887], [0.933, 9.481, 11.608], [8.332, 3.338, 22.427], [6.716, 3.556, 19.15], [2.77, 6.84, 20.272], [9.399, 1.352, 16.059], [8.331, 10.339, 22.428], [4.493, 1.584, 22.924], [3.212, 2.106, 16.013], [1.828, 6.833, 24.019], [8.376, 1.586, 24.384], [10.86, 6.835, 22.625], [10.859, 3.335, 22.627], [8.421, 3.212, 20.243], [3.123, 5.084, 24.395], [1.828, 3.333, 24.02], [9.571, 8.606, 20.791], [1.848, 1.571, 20.096], [9.37, 10.248, 18.633], [8.375, 5.086, 24.382], [7.082, 3.333, 24.014], [7.088, 8.838, 20.235], [9.745, 5.084, 22.912], [8.07, 7.069, 20.361], [10.82, 8.683, 19.089], [8.32, 10.392, 20.389], [0.682, 1.584, 24.44], [9.708, 8.598, 16.489], [3.089, 4.68, 14.717], [5.936, 1.583, 24.445], [4.011, 3.2, 18.724], [5.294, 4.574, 16.887], [1.828, 10.333, 24.02], [0.681, 5.085, 24.441], [3.082, 6.837, 22.438], [9.19, 5.162, 20.619], [10.806, 5.06, 18.562], [3.817, 6.478, 18.595], [5.219, 5.004, 18.893], [10.858, 10.333, 22.629], [1.637, 8.595, 20.618], [1.161, 6.923, 18.714], [5.606, 10.334, 22.632], [7.082, 6.832, 24.013], [3.123, 1.587, 24.396], [5.935, 8.582, 24.445], [5.528, 1.706, 19.08], [9.746, 1.584, 22.912], [9.524, 1.604, 20.826], [3.08, 3.338, 22.437], [8.333, 6.837, 22.427], [2.918, 10.277, 20.197], [6.62, 6.287, 19.347], [3.123, 8.586, 24.394], [4.495, 8.583, 22.922], [4.304, 10.667, 18.755], [3.406, 3.951, 16.468], [5.935, 5.083, 24.445], [8.374, 8.585, 24.382], [1.625, 4.844, 20.156], [2.844, 3.223, 20.416], [8.454, 10.439, 16.797], [0.681, 8.582, 24.442], [5.606, 3.333, 22.632], [6.793, 0.94, 17.529], [7.082, 10.332, 24.014], [9.746, 8.583, 22.912], [4.112, 8.481, 20.679], [7.04, 1.399, 20.337], [4.347, 1.667, 20.839], [5.607, 6.833, 22.63], [4.493, 5.083, 22.924], [3.08, 10.34, 22.438], [4.229, 5.036, 20.773], [8.967, 7.368, 18.545], [1.61, 4.218, 17.393], [4.954, 4.095, 12.858], [1.02, 1.559, 17.564], [9.581, 3.422, 18.607], [2.335, 7.353, 15.795], [1.779, 9.834, 18.451], [4.018, 1.526, 12.923], [5.424, 8.476, 18.338], [7.954, 3.658, 16.398], [9.358, 3.722, 14.1], [6.48, 7.791, 13.621], [5.173, 0.747, 15.108], [9.133, 6.578, 13.336], [1.288, 3.23, 13.552]]}, "run_times": ["melt and quench of 2 cells with the learned potential PET-MAD, 64 runs (159 atoms): 1,761 to 6,635 s each on 4 vCPUs (AMD EPYC, Intel Xeon).", "r²SCAN relaxation, 123 runs (159 atoms): 126 to 4,817 s each on 16 vCPUs (AMD EPYC, Intel Xeon).", "HSE06 single point, 4 runs (159 atoms): 655 to 1,001 s each on 16 vCPUs (Intel Xeon)."]}